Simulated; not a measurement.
{"material": "amorphous Si₆₇Ca₁₉Al₁₄ oxynitride with 54% N", "family": "silicate glasses and oxynitrides", "design": {"base": "Si", "second": "Al", "second_percent": 14, "third": "Ca", "third_percent": 19, "fourth": null, "fourth_percent": 0, "nitrogen": 54}, "nominal_atomic_percent": {"Al": 5.91, "Ca": 8.02, "N": 31.22, "O": 26.59, "Si": 28.27}, "method": "One cell of this glass, which learned potentials quenched from the melt and DFT then relaxed. One cell's values scatter about the glass's. Springs kept the hot anions from pairing. So fast a quench leaves more disorder than a real glass has, and the composition may really crystallise or unmix. VASP then calculated the cells in r²SCAN+rVV10 at one k-point, without spin. A cell counts as relaxed if no force is over 0.15 eV/Å. A learned potential proposes how the ions follow a strain or a field, and directions in which it slides are pinned. That can leave one cell's modulus a fifth too high. The moduli are Voigt's averages, an upper bound. Neighbours are counted within 1.32 times the cation's usual distance to its three nearest anions, and their means are over the cations. The mean bond length averages each kind of bond's median. The formation energy is from the elements' crystals and molecules, whose runs had their own cutoff and k-meshes, with no correction. The electrons' responses are plain r²SCAN's. The spectrum is of independent electrons on a finer mesh, with the empty bands raised by HSE06's shift. Tauc's line is fitted where α is 30,000 to 200,000 per cm, and no gap is given where it ends well below the cells' lowest transitions. The index is at 633 nm, from ε∞ in a finite field, with that spectrum's dispersion.", "check_against_measurements": {"summary": "Against measurements on dense films and bulk glasses of oxides and oxynitrides, this method's mean error, and its root-mean-square error in a change, were: density 1% low and 5% (45 cases); Young's modulus 18% low and 21% (29 cases); index 1% high and 3% (34 cases); dielectric constant κ 3% low and 37% (76 cases); Tauc gap 13% low and 23% (31 cases, and 1 with no value). Over amorphous materials of all sorts, they were 1% high and 2% for 50 bond lengths, and 1% high and 13% for 53 coordination numbers. No formation energy or thermal conductivity was compared.", "properties": {"density": {"bar": "met", "least_change_taken_as_resolved": "12%"}, "Young's modulus": {"bar": "missed, with an error in a change of 21% (23% among films), against a bar of 11% and 64% for predicting no change", "least_change_taken_as_resolved": "26%"}, "refractive index": {"bar": "missed, with an error in a change of 4.1% among films, against a bar of 3.5% and 19% for predicting no change", "least_change_taken_as_resolved": "7%"}, "dielectric constant κ": {"bar": "missed, with an error in a change of 37% (45% among films), against a bar of 15% and 90% for predicting no change", "least_change_taken_as_resolved": "45%"}, "Tauc gap": {"bar": "missed, with an error in a change of 23%, against a bar of 9% and 39% for predicting no change", "least_change_taken_as_resolved": "26%"}, "mean bond length": {"bar": "missed, with an error in a change of 2.7% among films, against a bar of 2% and 22% for predicting no change", "least_change_taken_as_resolved": "4%"}, "mean coordination number": {"bar": "missed, with an error in a change of 13% (15% among films), against a bar of 10% and 69% for predicting no change", "least_change_taken_as_resolved": "17%"}}}, "atoms_in_the_cell": {"Al": 6, "Ca": 8, "N": 30, "O": 26, "Si": 27}, "density_g_per_cm3": 2.975, "youngs_modulus_gpa": 158.797, "mean_coordination": 4.463, "mean_bond_length_angstrom": 1.936, "formation_energy_ev_per_atom": -2.035, "bulk_modulus_gpa": 109.752, "shear_modulus_gpa": 63.072, "failures": [], "structure_from_the_learned_potential": {"cubic_cell_side_angstrom": 10.52, "positions_angstrom": {"Al": [[2.196, 6.759, 10.111], [1.094, 7.77, 1.969], [9.992, 10.449, 2.948], [3.71, 8.24, 5.418], [8.841, 9.404, 6.726], [4.822, 10.006, 8.735]], "Ca": [[1.849, 0.368, 0.371], [5.065, 5.449, 3.342], [0.985, 2.867, 5.617], [7.112, 1.58, 7.336], [9.067, 9.28, 10.0], [2.227, 3.554, 9.242], [7.773, 3.676, 1.004], [1.53, 8.975, 7.653]], "N": [[1.287, 5.301, 0.289], [10.065, 7.349, 1.056], [1.883, 6.249, 2.722], [6.149, 5.43, 1.061], [2.972, 9.913, 5.168], [1.275, 0.992, 6.964], [4.578, 2.089, 2.996], [6.642, 6.299, 9.086], [1.812, 3.251, 2.172], [5.12, 7.896, 4.3], [3.522, 2.167, 5.821], [1.382, 1.158, 3.793], [9.398, 4.972, 2.046], [6.311, 10.22, 2.916], [3.767, 4.493, 1.47], [3.043, 4.805, 4.685], [2.214, 8.251, 0.616], [9.008, 0.396, 7.715], [8.76, 0.533, 4.213], [5.144, 7.99, 1.326], [3.364, 4.586, 7.421], [0.918, 9.157, 3.299], [9.896, 3.02, 3.719], [5.364, 3.747, 9.614], [0.032, 2.668, 8.789], [3.867, 6.096, 9.666], [3.545, 2.048, 0.279], [7.282, 7.558, 3.226], [7.427, 9.192, 5.538], [6.122, 1.104, 5.21]], "O": [[9.321, 4.594, 7.215], [3.288, 9.919, 2.323], [7.845, 3.471, 9.089], [3.548, 10.304, 7.601], [9.742, 7.376, 3.728], [1.839, 6.832, 8.376], [4.036, 9.861, 10.275], [1.744, 7.328, 5.102], [7.683, 7.794, 0.664], [3.846, 7.371, 6.93], [9.437, 5.103, 9.864], [8.192, 2.802, 5.669], [8.304, 5.087, 4.701], [5.26, 3.733, 5.121], [8.463, 8.132, 7.985], [5.534, 1.113, 8.915], [6.212, 1.724, 0.83], [10.419, 1.195, 1.682], [0.357, 5.152, 4.686], [0.525, 10.363, 9.262], [7.302, 2.391, 2.974], [8.983, 9.439, 1.958], [10.368, 8.802, 5.998], [5.981, 8.788, 8.324], [6.739, 4.384, 7.09], [6.776, 6.868, 6.352]], "Si": [[6.049, 1.336, 2.428], [5.881, 8.522, 2.793], [9.618, 4.77, 3.675], [0.018, 1.023, 8.134], [2.101, 4.903, 1.721], [4.737, 5.006, 0.157], [8.727, 7.823, 2.176], [6.937, 7.543, 7.891], [8.093, 4.368, 6.154], [10.154, 5.688, 0.713], [7.131, 10.481, 4.495], [0.616, 2.22, 2.766], [5.105, 2.097, 10.131], [3.477, 2.793, 1.82], [4.902, 2.125, 4.753], [3.722, 8.894, 1.009], [9.447, 3.902, 8.737], [8.493, 2.163, 4.161], [3.765, 3.965, 5.931], [1.825, 5.821, 4.343], [3.355, 6.187, 7.958], [2.257, 10.252, 3.655], [6.382, 6.917, 0.345], [6.601, 4.588, 8.721], [2.824, 0.663, 6.398], [0.327, 8.176, 4.601], [6.777, 7.76, 4.952]]}}, "structure_relaxed_by_dft": {"cubic_cell_side_angstrom": 10.505, "positions_angstrom": {"Al": [[2.177, 6.749, 10.085], [1.086, 7.761, 1.965], [9.967, 10.441, 2.938], [3.687, 8.215, 5.409], [8.822, 9.385, 6.723], [4.82, 9.986, 8.717]], "Ca": [[1.84, 0.359, 0.373], [5.075, 5.443, 3.322], [1.006, 2.878, 5.622], [7.102, 1.583, 7.327], [9.065, 9.261, 9.986], [2.231, 3.538, 9.22], [7.772, 3.67, 1.007], [1.525, 8.965, 7.641]], "N": [[1.278, 5.289, 0.283], [10.043, 7.336, 1.064], [1.876, 6.246, 2.719], [6.14, 5.413, 1.052], [2.963, 9.897, 5.166], [1.282, 1.012, 6.96], [4.586, 2.086, 2.99], [6.631, 6.28, 9.077], [1.811, 3.256, 2.188], [5.109, 7.874, 4.295], [3.525, 2.169, 5.808], [1.398, 1.165, 3.796], [9.392, 4.951, 2.048], [6.314, 10.202, 2.912], [3.756, 4.487, 1.464], [3.065, 4.826, 4.673], [2.196, 8.247, 0.601], [8.997, 0.397, 7.701], [8.756, 0.533, 4.215], [5.132, 7.968, 1.32], [3.342, 4.573, 7.403], [0.915, 9.157, 3.285], [9.896, 3.024, 3.738], [5.334, 3.733, 9.591], [0.032, 2.671, 8.772], [3.845, 6.079, 9.649], [3.534, 2.037, 0.284], [7.269, 7.537, 3.215], [7.415, 9.166, 5.532], [6.124, 1.103, 5.203]], "O": [[9.284, 4.606, 7.22], [3.288, 9.892, 2.324], [7.824, 3.447, 9.08], [3.543, 10.289, 7.592], [9.727, 7.373, 3.725], [1.821, 6.82, 8.353], [4.036, 9.843, 10.256], [1.761, 7.346, 5.088], [7.667, 7.791, 0.659], [3.846, 7.361, 6.926], [9.401, 5.083, 9.869], [8.179, 2.805, 5.667], [8.287, 5.089, 4.696], [5.267, 3.737, 5.103], [8.461, 8.111, 7.975], [5.525, 1.107, 8.893], [6.209, 1.718, 0.819], [10.41, 1.207, 1.681], [0.369, 5.157, 4.692], [0.528, 10.351, 9.247], [7.303, 2.391, 2.965], [8.968, 9.436, 1.947], [10.355, 8.803, 5.991], [5.982, 8.769, 8.322], [6.711, 4.359, 7.085], [6.78, 6.837, 6.345]], "Si": [[6.05, 1.329, 2.419], [5.868, 8.51, 2.787], [9.609, 4.773, 3.682], [0.016, 1.029, 8.12], [2.094, 4.899, 1.717], [4.725, 4.995, 0.152], [8.705, 7.819, 2.165], [6.936, 7.516, 7.888], [8.066, 4.372, 6.149], [10.136, 5.68, 0.719], [7.13, 10.46, 4.493], [0.62, 2.225, 2.776], [5.092, 2.087, 10.114], [3.471, 2.79, 1.823], [4.907, 2.122, 4.745], [3.712, 8.87, 1.001], [9.423, 3.896, 8.732], [8.491, 2.165, 4.162], [3.771, 3.967, 5.914], [1.834, 5.826, 4.339], [3.342, 6.173, 7.943], [2.257, 10.242, 3.651], [6.371, 6.904, 0.341], [6.579, 4.569, 8.713], [2.823, 0.666, 6.386], [0.327, 8.183, 4.591], [6.762, 7.736, 4.945]]}}, "run_times": ["melt and quench on the learned potential PET-MAD-S 1.6 (with VASP's single points, to correct its pressure), 6 runs (97 to 102 atoms): 6,584 to 7,686 s each on 4 vCPUs (AMD EPYC).", "r²SCAN+rVV10 relaxation in VASP, 6 runs (97 to 102 atoms): 367 to 1,464 s each on 16 vCPUs (AMD EPYC, Intel Xeon).", "r²SCAN response to a field in VASP, 4 runs (97 to 102 atoms): 1,171 to 1,462 s each on 16 vCPUs (AMD EPYC, Intel Xeon).", "r²SCAN+rVV10 force constants in VASP, 4 runs (97 to 102 atoms): 401 to 656 s each on 16 vCPUs (AMD EPYC, Intel Xeon).", "r²SCAN+rVV10 elastic constants in VASP, 6 runs (97 to 102 atoms): 531 to 1,176 s each on 16 vCPUs (AMD EPYC, Intel Xeon).", "HSE06 levels in VASP, 4 runs (97 to 102 atoms): 95 to 195 s each on 16 vCPUs (AMD EPYC).", "r²SCAN optical spectrum in VASP, 4 runs (97 to 102 atoms): 493 to 676 s each on 16 vCPUs (AMD EPYC, Intel Xeon)."]}